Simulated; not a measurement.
{"material": "amorphous La₇₂Sr₂₈ oxide", "nominal_atomic_percent": {"La": 30.51, "O": 57.63, "Sr": 11.86}, "how_its_cells_were_made": "The learned potential PET-MAD-S 1.6 cooled 6 melts of about 98 atoms (starting temperature 4000 to 4300 K) at 87 to 280 K/ps, with its pressure corrected to DFT's, to 45% of their starting temperature, and then to 300 K in a few ps. VASP, in r²SCAN+rVV10 without spin, then relaxed each glass's atoms and volume at 0 K. Springs kept the hot anions from pairing. So fast a quench leaves more disorder than a real glass has, and the composition may really crystallise or unmix.", "remarks": ["Some of these results are doubtful; see the notes after them."], "cell": "Number 4 of 5. One cell's values scatter about the glass's.", "atoms_in_the_cell": {"La": 30, "O": 57, "Sr": 12}, "structure": {"method": "A learned potential's quench, last relaxed in r²SCAN+rVV10 by our DFT code.", "cubic_cell_side_angstrom": 12.07, "positions_angstrom": {"La": [[4.23, 4.24, 6.89], [2.34, 7.78, 7.34], [11.97, 6.01, 1.76], [2.72, 5.05, 9.84], [7.37, 9.68, 9.63], [6.2, 10.95, 0.57], [5.46, 5.05, 3.23], [1.53, 2.02, 9.93], [6.53, 2.64, 0.66], [11.09, 2.02, 7.37], [9.21, 0.6, 10.09], [6.55, 8.51, 3.29], [5.9, 11.21, 6.77], [0.92, 8.05, 10.77], [11.22, 4.83, 10.44], [3.74, 8.09, 0.96], [11.45, 2.38, 0.82], [0.02, 9.34, 3.15], [7.71, 2.93, 6.33], [8.06, 3.83, 9.57], [5.0, 1.62, 9.74], [5.9, 7.55, 6.51], [3.43, 9.98, 4.51], [3.68, 10.24, 9.77], [9.65, 8.74, 0.26], [11.72, 5.37, 6.91], [5.63, 1.32, 3.84], [9.31, 11.7, 1.96], [0.13, 11.19, 11.34], [0.04, 0.67, 4.11]], "O": [[1.04, 2.34, 2.57], [9.83, 5.25, 8.62], [10.35, 4.48, 1.25], [6.96, 4.67, 11.39], [1.66, 11.11, 3.36], [8.17, 7.61, 11.01], [10.45, 10.83, 3.84], [7.24, 0.8, 5.48], [0.87, 6.44, 9.07], [11.77, 0.47, 9.29], [4.84, 2.76, 2.25], [10.87, 7.49, 6.73], [1.06, 4.11, 11.57], [4.42, 7.75, 4.49], [5.55, 3.41, 5.09], [4.25, 6.29, 8.13], [4.22, 0.04, 5.38], [3.84, 3.31, 10.89], [4.64, 10.04, 2.31], [7.07, 0.68, 2.02], [2.94, 0.24, 9.26], [0.92, 2.1, 5.78], [7.23, 6.59, 4.64], [7.93, 9.68, 1.92], [11.73, 5.48, 4.13], [1.29, 1.07, 12.01], [4.27, 9.42, 7.12], [5.77, 11.39, 9.06], [10.34, 7.57, 2.43], [11.27, 12.05, 6.31], [9.94, 3.65, 5.91], [4.77, 0.53, 11.93], [11.22, 6.88, 11.74], [6.87, 9.58, 5.51], [7.24, 1.81, 10.61], [3.1, 5.05, 2.8], [8.94, 10.54, 8.18], [1.57, 7.83, 2.0], [5.8, 6.92, 1.67], [8.28, 10.81, 11.45], [11.0, 9.37, 10.28], [3.29, 2.69, 8.1], [1.62, 8.83, 5.31], [1.61, 9.35, 8.87], [8.81, 1.88, 8.02], [6.22, 3.52, 8.04], [10.43, 0.48, 0.06], [11.33, 10.18, 1.16], [10.0, 2.88, 10.63], [7.43, 4.07, 2.39], [3.17, 6.89, 11.1], [7.1, 7.7, 8.38], [10.32, 1.58, 2.83], [2.35, 9.95, 11.8], [0.37, 3.62, 8.65], [2.08, 5.52, 6.25], [5.32, 9.16, 11.18]], "Sr": [[2.82, 3.31, 1.08], [9.06, 11.16, 5.79], [8.2, 5.85, 0.91], [5.88, 6.75, 10.44], [2.45, 0.72, 6.91], [1.52, 3.82, 4.33], [9.63, 3.73, 3.46], [2.85, 11.84, 1.28], [9.69, 6.98, 4.69], [9.55, 7.58, 8.78], [2.24, 6.78, 4.14], [11.5, 10.29, 7.98]]}}, "density": {"method": "The volume that VASP's r²SCAN+rVV10 gave after the learned potential's quench.", "known_error": "It was 4% from the measured density (root mean square) in 45 oxide glasses and dense films.", "g_per_cm3": 5.79}, "thermal_conductivity": {"method": "Calculated by the harmonic theory of Allen and Feldman, in r²SCAN+rVV10 without spin, by our plane-wave PAW DFT code. That relaxed the cell's atoms again at its volume, to 0.003 eV/Å, and found its force constants by perturbation theory, at 500 eV and Γ. They were interpolated to 4×4×4 wavevectors, with the long-ranged forces of the Born charges. A mode's diffusivity sums its couplings to the others by the heat flux, and we gave that sum's delta function a Gaussian's standard deviation of 0.75 meV, which is four spacings of the lower half of the modes. The modes have Bose–Einstein statistics, and the structure is frozen at every temperature. Anharmonicity, the long free paths of sound waves, any electrons' heat and a film's interfaces are left out.", "known_error": "It usually reads low, and it failed its check on films. For about 55 bulk oxide glasses at room temperature, it gave a median 0.8 of the measured value, and 0.65 to 1.1 for eight in ten. About a quarter of those were measured as diffusivities, which we multiplied by our own heat capacities. For 19 oxide and nitride films the median was 0.8 too, but that range was 0.5 to 1.6, and it predicted the changes between one laboratory's films no better than assuming none. In–Zn and In–Ga–Zn oxides read 0.45 to 0.75, and no oxide of Hf or Zr could be checked. Other temperatures are nearly unchecked, and the cold values can be much lower still, as Si₃N₄'s was at 100 K.", "cautions": ["Some of these results are doubtful; see the notes after them."], "at_300_k_w_per_m_k": 0.726, "along_x_y_and_z_at_300_k_w_per_m_k": [0.7, 0.737, 0.741], "by_temperature_w_per_m_k": {"100 K": 0.46, "150 K": 0.582, "200 K": 0.654, "250 K": 0.698, "300 K": 0.726, "400 K": 0.757, "500 K": 0.774, "600 K": 0.783}, "notes_on_the_results": {"cautions": ["In this cell, some interpolated modes away from Γ are imaginary, and are left out."]}}, "dielectric_response": {"method": "Perturbation theory in r²SCAN+rVV10 by our DFT code, on a shifted 2×2×2 mesh, with the ions' part from the harmonic modes at Γ. One soft mode can dominate that part in a cell.", "known_error": "These weren't themselves checked against measurements. In 356 oxide cells both constants were a median 2% above those of a method in VASP, whose static constant erred by about 25% against measured oxides. That one was 1.6 to 1.8 times too high for five of nine films with much La or Zr, and only 0.4 to 0.6 of the four highest measured constants, those of Nb₂O₅, SrTa₂O₆, LaLuO₃ and a bismuth borate.", "electronic_dielectric_constant": 4.09, "static_dielectric_constant": 28.8, "mean_born_charges_e": {"La": 3.94, "O": -2.6, "Sr": 2.49}}, "notes_on_the_results": {"remarks": ["1 of the 6 melts showed Bragg peaks at first, and ended amorphous only when cooled again, faster.", "1 of the 6 melts ended with crystallites or stacked layers, and is left out."]}, "run_times": ["r²SCAN+rVV10 relaxation, perturbation theory with a field and Allen–Feldman sums in our DFT code (99 atoms): 846 s on 16 vCPUs (AMD EPYC)."]}